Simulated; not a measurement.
{"formula": "CaCu2O4", "space_group": "I4_1/a", "property": "electric field gradients and quadrupole couplings", "method": {"name": "r²SCAN", "program": "dft", "known_error": "In our tests on 74 crystals, 83 quadrupole couplings of various elements lay typically 10% from the measured ones, and within 25% four times in five, though small ones can be far off."}, "notes": ["The gradients are for atoms at rest. Vzz is the tensor's principal value of largest size. A coupling is the size of eQVzz/h, for the isotope's tabulated quadrupole moment Q (Stone, IAEA, INDC(NDS)-0833, 2021).", "The remaining notes are on the crystal's structure and ground state.", "In our tests on oxides and fluorides of Cu or Ag that is beyond divalent, the gap in r²SCAN was typically 45 to 65% narrower than HSE06's, which may itself be too wide."], "caution": "The crystal's structure or ground state is in some doubt; see the notes after the results.", "values": {"sites": {"Ca": {"Vzz_1e21_V_per_m2": -0.069, "asymmetry": 0.0, "isotope": "43Ca", "quadrupole_coupling_size_MHz": 0.068, "highest_NQR_line_MHz": 0.015}, "Cu": {"Vzz_1e21_V_per_m2": -10.9, "asymmetry": 0.2, "Vzz_axis": "at 86° to its shortest bond (to O)", "isotope": "63Cu", "quadrupole_coupling_size_MHz": 58.2, "highest_NQR_line_MHz": 29.3}, "O": {"Vzz_1e21_V_per_m2": -12.1, "asymmetry": 0.79, "isotope": "17O", "quadrupole_coupling_size_MHz": 7.48, "highest_NQR_line_MHz": 2.05}}}, "structure": {"origin_choice": 2, "cell": {"a": 5.705, "c": 9.392}, "sites": [["Ca", "4a", 0, 0.25, 0.125], ["Cu", "8d", 0, 0, 0.5], ["O", "16f", 0.1423, 0.0247, 0.3257]], "relaxed_in": "r²SCAN", "starting_structure": "a calculated one from the Materials Project"}, "ground_state": {"method": "r²SCAN", "program": "dft", "energy_above_hull_meV_per_atom": 0, "magnetic_order": "none"}, "notes_on_the_results": {"notes": ["By Löwdin's projections, Cu's d orbitals hold 9.15 electrons, and dxy + dx²−y² − (dxz + dyz)/2 − dz² is −0.67, with z along the axis of Vzz. These counts move charge from anions to cations, so they compare only between sites with like neighbours, and to about 0.03 electron. A positive imbalance makes Vzz more positive, but uneven p orbitals, which aren't counted, often outweigh it.", "The remaining notes are on the crystal's structure and ground state.", "Learned potentials relaxed some other structures of this formula and put them higher, and DFT didn't calculate them, so one may still be lower."]}, "run_times": {"this_property": ["r²SCAN single point with electric field gradients (14 atoms, 245 k-points): 13 s on 4 vCPUs (Intel Xeon).", "r²SCAN single point (14 atoms, 245 k-points): 19 s on 4 vCPUs (Intel Xeon).", "Together these used 2.1 vCPU-minutes."]}}